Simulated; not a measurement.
{"formula": "Ca2Ni6P5", "space_group": "I4/mmm", "property": "orbital make-up of the electronic states", "method": {"name": "r²SCAN, with Löwdin's projections of the states", "program": "our DFT code", "known_error": "In our tests on 61 crystals, our DFT code and VASP agreed within 0.05 eV on a centre and 1 point on a share nine times in ten, but another choice of orbitals often changes a share by 10 to 60% of itself, and typically moves a centre by 0.1 eV, or by 0.3 for an early metal's d and 0.7 for a metal's p."}, "notes": ["Our DFT code projects the states on free atoms' orbitals, made orthogonal by Löwdin's method, and our own script averages over energy, so counts and shares are approximate.", "A shell's centre is the mean energy of the middle 80% of its filled states, over all its element's atoms, and its marks are the means around their 10% and 90% points. Its count includes its share of the bonds, so a formally empty shell has one too.", "Energies are from the Fermi level, and states are counted down to −12 eV, or −17 for P 3p. A shell may have gaps between its marks, so its centre is a mean and needn't be a level. Weight in a distant band can pull a mark far out, and the centre too.", "Densities of states are of both spins, and are converged to about 5%, except beside narrow peaks and in dips. Those at the Fermi level are averaged over about 0.1 eV, so beside a steep edge they take in its tail.", "The rest of the states lies in shells that aren't named, such as most elements' outer s, or in no orbital, as between the atoms. Most metals' empty p shells aren't projected on, so their neighbours' counts and shares take in part of that weight.", "The empty d shell of Ca is projected on for the shares, and not for the counts.", "The d shell of Ca is wide enough to take in part of the neighbours' states, so its weight at the Fermi level can be too high."], "structure": {"cell": {"a": 3.846, "c": 23.719}, "sites": [["Ca", "4e", 0, 0, 0.1519], ["Ni", "4d", 0, 0.5, 0.25], ["Ni", "8g", 0, 0.5, 0.0533], ["P", "2a", 0, 0, 0], ["P", "4e", 0, 0, 0.3002], ["P", "4e", 0, 0, 0.3978]], "relaxed_in": "r²SCAN", "starting_structure": "a calculated one, made by putting other elements into a structure from the Materials Project or the Crystallography Open Database and relaxing it with the learned potential PET-OMat"}, "values": {"filled_shells": {"Ni 3d": {"electrons_per_atom": 8.9, "centre_eV": -2.33, "lower_mark_eV": -4.4, "upper_mark_eV": -0.8}, "P 3p": {"electrons_per_atom": 4.0, "centre_eV": -4.96, "lower_mark_eV": -7.3, "upper_mark_eV": -1.5}}, "states_at_the_fermi_level_per_eV_per_atom": 0.53, "mean_states_per_eV_per_atom_in_ranges_from_the_fermi_level": {"−1.5 to 0 eV": 0.72, "−0.3 to 0 eV": 0.69, "0 to 0.3 eV": 0.43, "0 to 1.5 eV": 0.32}, "shares_at_the_fermi_level_percent": {"Ni 3d": 60, "P 3p": 24, "Ca 3d": 8, "the rest": 9}, "states_at_the_fermi_level_per_eV_per_atom_of_its_element": {"Ca 3d": 0.26, "Ni 3d": 0.69, "P 3p": 0.33}}, "ground_state": {"method": "r²SCAN", "program": "our DFT code", "energy_above_hull_meV_per_atom": 16, "magnetic_order": "none"}, "notes_on_the_results": {"notes": ["Within 1.5 eV of the Fermi level the density of states, per eV and atom and averaged over about 0.1 eV, is highest (1.59) at the lower end of that range. Within 1.5 eV of the Fermi level it is lowest (0.23) at +1.35 eV."]}, "run_times": {"this_property": ["Our DFT code, r²SCAN single point with density of states, 2 runs (13 atoms, 9×9×9 k-mesh, 17×17×17 k-mesh for the density of states): 38 to 39 s each on 16 vCPUs (AMD EPYC).", "Of these, the runs added for the analysis of the shells (methods run: r²SCAN) used 10 vCPU-minutes.", "Of these, the runs added for the analysis of the Fermi level (methods run: r²SCAN) used 10 vCPU-minutes.", "A calculation may also rest on runs that weren't added for it."]}}